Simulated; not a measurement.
{"formula": "V8AlGe2", "space_group": "C2/m", "property": "Bader charges", "method": {"name": "r²SCAN, with Bader's analysis of the density", "program": "our DFT code", "known_error": "In our tests on over 100 crystals, our DFT code's and VASP's mean charges of an element differed by 0.01 e in the median, and by about 0.3 e at most, in perchlorates, where our DFT code's match a calculation with all the electrons."}, "notes": ["Sites are numbered by element in the order of the structure's list, and are given only where an element's atoms differ by 0.05 e or more.", "A Bader charge is not an oxidation state: in a salt it's usually smaller, and in an alloy it also counts how the atoms share the space.", "Our own script averages the atoms' charges, and gives any maximum of the density on a bond between two like atoms of a non-metal or metalloid to those atoms.", "Electrons between the atoms, as in an electride, count as an atom's unless the density has a maximum there.", "The remaining notes are on the crystal's structure and ground state.", "r²SCAN can give a metal moments that are too large, or that the real one lacks, and can choose the wrong order."], "structure": {"cell": {"a": 12.645, "b": 4.221, "c": 6.521, "beta": 119.63}, "sites": [["V", "4i", 0.095, 0, 0.4506], ["V", "4i", 0.1809, 0, 0.8895], ["V", "4i", 0.3554, 0, 0.8034], ["V", "4i", 0.4643, 0, 0.2631], ["Al", "2a", 0, 0, 0], ["Ge", "4i", 0.286, 0, 0.3415]], "relaxed_in": "r²SCAN", "starting_structure": "a calculated one from the Alexandria database"}, "values": {"mean_charges_e": {"V": 0.3, "Al": 0.07, "Ge": -1.25}, "charges_of_unlike_sites_e": {"V1": 0.29, "V2": 0.35, "V3": 0.36, "V4": 0.21}, "mean_basin_volumes_Å3": {"V": 12.7, "Al": 13.3, "Ge": 18.4}}, "ground_state": {"method": "r²SCAN", "program": "our DFT code", "energy_above_hull_meV_per_atom": 78, "magnetic_order": "antiferromagnetic"}, "run_times": {"this_property": ["Our DFT code, r²SCAN single point with Bader charges (22 atoms, 324 k-points, spin-polarised): 4.7 min on 16 vCPUs (AMD EPYC)."]}}